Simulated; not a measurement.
{"formula": "ScNi2Si3", "space_group": "I4/mmm", "property": "phonon spectrum", "method": {"name": "harmonic phonons by finite displacements in r²SCAN", "program": "The DFT code for the forces and phonopy 4.13 for the interpolation, with our own scripts for the force constants and sums", "known_error": "In our tests on crystals that r²SCAN makes magnetic metals, the highest optical frequency at Γ, without any longitudinal shift, was typically 4% from the measured one and at worst 19% (12 crystals), but it gave a stable ferromagnet (hcp Co) a large imaginary mode in two programs."}, "notes": ["The force constants are from frozen waves at 10 distinct wavevectors, on a superlattice that is at least 10 Å across.", "The electrons are smeared by 0.15 eV, which weakens any anomaly that comes from the Fermi surface.", "The sums over the modes are given whether or not the crystal survives to each temperature, and leave out anharmonicity, thermal expansion, the electrons' part and the spins' part.", "The k-points can move a metal's low modes far: in our tests a denser mesh raised one by half in one metal, and made a large imaginary one real in another.", "The spectrum is that of this magnetic state, and weak moments that the real metal lacks could hide an instability.", "An instability that the Fermi surface causes between the calculated wavevectors could be missed, as could a weak one to a uniform strain.", "The Debye temperature is that of a Debye spectrum with the same mean frequency, and can lie far from the usual one, which rests on the sound waves.", "The dispersion's lines are in the reciprocal axes of the conventional cell, and run from Γ up to the wave that doubles the primitive cell.", "Wavevectors q are in the reciprocal axes of the conventional cell."], "caution": "The crystal's structure or ground state is in some doubt; see the notes after the results.", "structure": {"cell": {"a": 3.773, "c": 23.647}, "sites": [["Sc", "4e", 0, 0, 0.1499], ["Ni", "4d", 0, 0.5, 0.25], ["Ni", "4e", 0, 0, 0.4005], ["Si", "4e", 0, 0, 0.3061], ["Si", "8g", 0, 0.5, 0.05]], "relaxed_in": "r²SCAN", "starting_structure": "a calculated one from the Materials Project"}, "values": {"has_imaginary_modes": false, "highest_frequency_cm-1": 468, "optical_frequencies_at_gamma_cm-1": [109, 109, 110, 110, 146, 146, 155, 155, 169, 179, 179, 193, 198, 204, 205, 205, 226, 226, 228, 270, 326, 354, 354, 358, 358, 414, 414, 417, 417, 418, 423, 446, 468], "frequencies_at_zone_boundary_cm-1": {"q = (0, 0, 1)": [59, 59, 62, 62, 105, 108, 132, 132, 148, 148, 155, 155, 178, 178, 189, 197, 198, 205, 205, 226, 226, 256, 270, 321, 354, 354, 358, 358, 413, 413, 417, 417, 420, 423, 444, 466], "q = (1/2, 0, 1/2)": [120, 130, 144, 145, 167, 168, 168, 169, 175, 179, 184, 189, 198, 198, 203, 214, 228, 229, 230, 231, 234, 254, 287, 328, 339, 340, 345, 345, 409, 415, 421, 422, 426, 435, 461, 463], "q = (1/2, 1/2, 0)": [123, 132, 146, 152, 153, 162, 165, 168, 171, 180, 181, 182, 189, 199, 201, 202, 202, 227, 238, 238, 240, 247, 313, 313, 336, 342, 343, 344, 345, 348, 415, 418, 459, 459, 460, 460]}, "dispersion_cm-1": {"(ζ, 0, 0)": {"ζ = 0": [0, 0, 0, 109, 109, 110, 110, 146, 146, 155, 155, 169, 179, 179, 193, 198, 204, 205, 205, 226, 226, 228, 270, 326, 354, 354, 358, 358, 414, 414, 417, 417, 418, 423, 446, 468], "ζ = 1/2": [120, 130, 141, 148, 167, 168, 168, 170, 172, 179, 184, 192, 197, 198, 202, 215, 228, 230, 230, 231, 233, 254, 287, 328, 339, 340, 345, 345, 409, 415, 421, 422, 426, 435, 461, 463], "ζ = 1": [59, 59, 62, 62, 105, 108, 132, 132, 148, 148, 155, 155, 178, 178, 189, 197, 198, 205, 205, 226, 226, 256, 270, 321, 354, 354, 358, 358, 413, 413, 417, 417, 420, 423, 444, 466]}, "(ζ, ζ, 0)": {"ζ = 0": [0, 0, 0, 109, 109, 110, 110, 146, 146, 155, 155, 169, 179, 179, 193, 198, 204, 205, 205, 226, 226, 228, 270, 326, 354, 354, 358, 358, 414, 414, 417, 417, 418, 423, 446, 468], "ζ = 1/4": [118, 124, 133, 141, 151, 162, 162, 173, 175, 180, 184, 185, 186, 193, 196, 197, 207, 208, 220, 223, 235, 242, 279, 321, 336, 348, 350, 351, 388, 397, 412, 419, 444, 446, 451, 467], "ζ = 1/2": [123, 132, 146, 152, 153, 162, 165, 168, 171, 180, 181, 182, 189, 199, 201, 202, 202, 227, 238, 238, 240, 247, 313, 313, 336, 342, 343, 344, 345, 348, 415, 418, 459, 459, 460, 460]}, "(0, 0, ζ)": {"ζ = 0": [0, 0, 0, 109, 109, 110, 110, 146, 146, 155, 155, 169, 179, 179, 193, 198, 204, 205, 205, 226, 226, 228, 270, 326, 354, 354, 358, 358, 414, 414, 417, 417, 418, 423, 446, 468], "ζ = 1/2": [31, 31, 54, 87, 87, 126, 126, 147, 147, 151, 155, 155, 178, 178, 188, 198, 199, 205, 205, 226, 226, 244, 270, 324, 354, 354, 358, 358, 413, 413, 417, 417, 419, 423, 444, 467], "ζ = 1": [59, 59, 62, 62, 105, 108, 132, 132, 148, 148, 155, 155, 178, 178, 189, 197, 198, 205, 205, 226, 226, 256, 270, 321, 354, 354, 358, 358, 413, 413, 417, 417, 420, 423, 444, 466]}}, "density_of_states": {"bin_width_cm-1": 25, "percent_of_modes": [0, 0, 1, 1, 3, 8, 12, 16, 13, 6, 2, 2, 3, 9, 3, 2, 9, 4, 6]}, "mean_frequency_cm-1": 261, "mean_frequency_by_element_cm-1": {"Sc": 192, "Ni": 219, "Si": 312}, "debye_temperature_of_the_mean_frequency_K": 500, "widest_gap_cm-1": 14, "branch_groups": [{"branches": 22, "range_cm-1": [0, 256], "kinetic_energy_percent": {"Ni": 44, "Si": 30, "Sc": 26}}, {"branches": 14, "range_cm-1": [270, 468], "kinetic_energy_percent": {"Si": 82, "Ni": 17}}], "zero_point_energy_meV_per_atom": 48.5, "vibrational_free_energy_meV_per_atom": {"50 K": 48, "100 K": 47, "200 K": 36, "298 K": 16, "600 K": -84, "1000 K": -275}, "vibrational_entropy_J_per_K_mol_atoms": {"50 K": 0.9, "100 K": 5.2, "200 K": 15.3, "298 K": 23.3, "600 K": 39.4, "1000 K": 51.9}, "isochoric_heat_capacity_J_per_K_mol_atoms": {"50 K": 2.8, "100 K": 10.2, "200 K": 18.5, "298 K": 21.6, "600 K": 24.0, "1000 K": 24.6}, "isochoric_specific_heat_at_298_K_J_per_g_K": 0.525, "mean_on_site_force_constant_N_per_m": {"Sc": 102, "Ni": 193, "Si": 182}, "rms_displacement_along_one_axis_at_298_K_Å": {"Sc": 0.075, "Ni": 0.066, "Si": 0.073}, "rms_displacement_along_one_axis_at_0_K_Å": {"Sc": 0.046, "Ni": 0.039, "Si": 0.048}, "rms_displacement_by_axis_at_298_K_Å": {"Sc": {"c": 0.079, "perpendicular to c": 0.073}, "Ni": {"c": 0.065, "perpendicular to c": 0.067}, "Si": {"c": 0.066, "perpendicular to c": 0.077}}}, "ground_state": {"method": "r²SCAN", "program": "dft", "energy_above_hull_meV_per_atom": 12, "magnetic_order": "ferromagnetic", "kind_of_order_is_decided_in_this_method": false}, "notes_on_the_results": {"notes": ["The zone's boundary is listed only where a wave doubles the cell. The softest mode there has 53% of its kinetic energy on Ni, 26% on Si and 20% on Sc, and moves the atoms mostly perpendicular to c.", "The forces are those of its calculated ferromagnetic order at 0 K.", "The remaining notes are on the crystal's structure and ground state.", "The magnetic order is undecided, since the lowest states are too close to rank with confidence. DFT often gives a metal weak moments that the real one lacks, so this one's may not be real."]}, "run_times": {"this_property": ["r²SCAN single point, 35 runs (spin-polarised): from 17 s (12 atoms, 1,024 k-points) to 10 min (24 atoms, 512 k-points) on 16 vCPUs, summing to 2.6 h.", "r²SCAN single point, 36 runs (48 atoms, 256 k-points, spin-polarised): 4.0 to 20 min each on 32 vCPUs, summing to 6.1 h.", "phonopy, phonon spectrum and thermal properties from given force constants (12 atoms): 2 s on 4 vCPUs (AMD EPYC).", "phonopy, phonon density of states from given force constants (12 atoms): 2 s on 4 vCPUs (AMD EPYC).", "phonopy, phonon dispersion from given force constants (12 atoms): 2 s on 4 vCPUs (AMD EPYC).", "Together these used 238 vCPU-hours."]}}